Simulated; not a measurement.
{"formula": "Pd3VS4", "space_group": "P-43m", "property": "plasma frequency and Fermi velocity", "method": {"name": "r²SCAN", "program": "The DFT code and BoltzTraP2 26.3.1", "known_error": "In our tests on 28 metals, its plasma frequencies missed the measured ones by 13% in the median and were mostly too high, most of all in the magnets Fe and FeSn, at 1.7 and 2.6 times the measured."}, "notes": ["BoltzTraP2 interpolated the bands from 55 irreducible k-points. The sums over the Fermi surface are at 300 K, without spin–orbit coupling. The plasma frequency is Drude's, unscreened. All electrons are taken to have one mean free path λ, which isn't calculated. Correlations that make electrons heavier are left out."], "values": {"plasma_frequency_eV": 2.62, "rms_fermi_velocity_1e5_m_per_s": 2.05, "resistivity_times_mean_free_path_1e-16_ohm_m2": 18.2}, "structure": {"cell": {"a": 5.658}, "sites": [["Pd", "3c", 0, 0.5, 0.5], ["V", "1b", 0.5, 0.5, 0.5], ["S", "4e", 0.2748, 0.2748, 0.2748]], "relaxed_in": "r²SCAN", "starting_structure": "a calculated one from the Alexandria database"}, "ground_state": {"method": "r²SCAN", "program": "dft", "energy_above_hull_meV_per_atom": 135, "magnetic_order": "none"}, "notes_on_the_results": {"notes": ["On their own k-mesh, these sums have 1.41 states per eV and atom at the Fermi level."]}, "run_times": {"this_property": ["r²SCAN single point with band energies, 2 runs (8 atoms, 256 k-points): 13 s (bands at 28 k-points) and 16 s (bands at 55 k-points) on 4 vCPUs (AMD EPYC).", "r²SCAN single point with band energies (8 atoms, 256 k-points, bands at 320 k-points): 18 s on 16 vCPUs (AMD EPYC).", "BoltzTraP2, band interpolation and Boltzmann transport, 2 runs (8 atoms, 3 bands): 2 s (28 irreducible k-points) and 2 s (55 irreducible k-points) on 4 vCPUs (AMD EPYC).", "Together these used 7.0 vCPU-minutes."]}}